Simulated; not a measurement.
{"formula": "YCo2Ga3", "space_group": "P6/mmm", "property": "Bader charges", "method": {"name": "r²SCAN, with Bader's analysis of the density", "program": "our DFT code", "known_error": "In our tests on over 100 crystals, our DFT code's and VASP's mean charges of an element differed by 0.01 e in the median, and by about 0.3 e at most, in perchlorates, where our DFT code's match a calculation with all the electrons."}, "notes": ["A Bader charge is not an oxidation state: in a salt it's usually smaller, and in an alloy it also counts how the atoms share the space.", "Our own script averages the atoms' charges, and gives any maximum of the density on a bond between two like atoms of a non-metal or metalloid to those atoms.", "Electrons between the atoms, as in an electride, count as an atom's unless the density has a maximum there.", "The remaining notes are on the crystal's structure and ground state.", "r²SCAN puts the magnetic metals Cr, Fe and Co too low in energy beside many of their compounds, so one that has been made can seem unstable, most of all where that element is among its competing phases.", "r²SCAN can give a metal moments that are too large, or that the real one lacks, and can choose the wrong order."], "caution": "The crystal's structure or ground state is in some doubt; see the notes after the results.", "values": {"mean_charges_e": {"Y": 1.64, "Co": -0.45, "Ga": -0.25}, "mean_basin_volumes_Å3": {"Y": 15.7, "Co": 14.4, "Ga": 16.2}}, "structure": {"cell": {"a": 5.217, "c": 3.948}, "sites": [["Y", "1a", 0, 0, 0], ["Co", "2c", "1/3", "2/3", 0], ["Ga", "3g", 0.5, 0, 0.5]], "relaxed_in": "r²SCAN", "starting_structure": "a calculated one from the Alexandria database"}, "ground_state": {"method": "r²SCAN", "program": "our DFT code", "energy_above_hull_meV_per_atom": 81, "magnetic_order": "antiferromagnetic"}, "notes_on_the_results": {"notes": ["The remaining notes are on the crystal's structure and ground state.", "Another structure of this formula, one from OQMD in space group Cmcm, lies 26 meV per atom below the crystal."]}, "run_times": {"this_property": ["Our DFT code, r²SCAN single point with Bader charges (12 atoms, 700 k-points, spin-polarised): 23 s on 16 vCPUs (AMD EPYC)."]}}